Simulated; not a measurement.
{"formula": "YAgSe2", "space_group": "P-3m1", "property": "band gap under pressure", "method": {"name": "r²SCAN, from cells of slightly less and more volume with the shape and atoms relaxed, at 0 K", "program": "dft", "known_error": "In our tests of r²SCAN on nine mostly stiff crystals without moments, the gap's dE/d ln V was on average 1.0 eV from the measured one and its dE/dP 7 meV per GPa, though a soft crystal's error per GPa can be many times that."}, "notes": ["The remaining notes are on the crystal's structure and ground state.", "r²SCAN puts Cu's and Ag's filled d levels too high, so such a compound's gap is typically 0.6 to 1.1 eV too narrow, and can close."], "caution": "The crystal's structure or ground state is in some doubt; see the notes after the results.", "structure": {"cell": {"a": 4.077, "c": 6.702}, "sites": [["Ag", "1a", 0, 0, 0], ["Y", "1b", 0, 0, 0.5], ["Se", "2d", "1/3", "2/3", 0.2544]], "relaxed_in": "r²SCAN", "starting_structure": "a calculated one from the Alexandria database"}, "values": {"gap_slope_with_pressure_meV_per_GPa": -64.1, "gap_slope_with_log_volume_eV": 3.91, "least_direct_gap_slope_with_log_volume_eV": 3.88, "hydrostatic_bulk_modulus_GPa": 61.0}, "ground_state": {"method": "r²SCAN", "program": "dft", "energy_above_hull_meV_per_atom": 25, "band_gap_eV": 1.49, "magnetic_order": "none"}, "notes_on_the_results": {"notes": ["With 2% less and more volume (steps of 0.02 in ln V), and the shape and atoms relaxed, the pressure changes by +1.28 and −1.16 GPa, which is a bulk modulus of 61.0 GPa. Each 1% of volume changes a by 0.32% and c by 0.36%.", "The r²SCAN gap changes by −80 meV when squeezed and by +77 meV when stretched, so dE/d ln V is 3.91 eV and dE/dP is −64.1 meV per GPa.", "The least direct gap changes by −79 meV when squeezed and by +76 meV when stretched, so its dE/d ln V is 3.88 eV and its dE/dP is −63.6 meV per GPa.", "The remaining notes are on the crystal's structure and ground state.", "The crystal lies 25 meV per atom above another structure of this formula, one built by analogy with a form of YAgTe₂, in space group P-42_1m.", "Another structure of this formula, one from the Materials Project in space group P2_12_12_1, lies 15 meV per atom below the crystal."]}, "run_times": {"this_property": ["r²SCAN relaxation in a fixed cell, 5 runs (4 atoms, 450 k-points): from 8 s (1 step) to 15 s (3 steps) on 4 vCPUs (AMD EPYC), summing to 54 s.", "r²SCAN single point with band energies, 3 runs (4 atoms, 144 k-points, bands at 47 k-points): 6 to 7 s each on 4 vCPUs (AMD EPYC), summing to 19 s.", "Together these used 4.9 vCPU-minutes."]}}